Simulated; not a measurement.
{"step": "Al(CH3)F* → AlF* + CH3*", "face": "Al₃Ta(110)", "about": "Part of a network of reactions for the thermal atomic layer deposition of Al3Ta on itself. The slab was cut from the crystal at rev-vdW-DF2's lattice (a = 3.846, c = 8.550 Å), and is 8.1 Å thick, with its lowest 57% of atoms held and Al outermost. In rev-vdW-DF2 it had the lowest surface energy of 23 endings of 9 low-index faces that aren't polar, each in its smallest cell, at chemical potentials midway between those of the film's equilibria with its two neighbouring solids. In rev-vdW-DF2's tests of this slab with Cl, CO and an adatom, a finer k-mesh than the energies' moved an energy of adsorption by up to 0.01 eV (0.7%), a wider cell (where the site was the same) by 0.01 eV (0.6%), and more held layers by 0.04 eV (2.3%), where the percentages are of those energies' mean size.", "method": "Plane-wave PAW DFT in our DFT code. rev-vdW-DF2 made the structures and vibrations, from starts that learned potentials proposed, and r²SCAN+rVV10, optB88-vdW and RPBE are single points on those structures. optB88-vdW is close kin to rev-vdW-DF2, so their agreement shows little, and RPBE has no dispersion, so it binds large fragments too weakly. A star marks what is adsorbed. Each fragment is alone in its cell on a clean face, where a film that grows is crowded and rough. Energies are electronic, with no zero-point energy unless they say so. The slab is Al66Ta18, with its lowest 48 atoms held, in a cell of 1.40 nm² by 25 Å, with a dipole correction. Its k-mesh is 2×2 shifted for structures and 3×3 for energies, which are extrapolated from a Gaussian smearing of 0.2 eV. Each energy had a search for lower electronic states. rev-vdW-DF2's also tested for a magnet, and the other methods have spin only where it found one. Wavenumbers are with the slab held still, so by the reduced mass the stretch of a bond to one of its atoms is too low, by up to about half where that atom is much the lighter. Reactants and products are each at their lowest found, and apart, from runs that aren't among those timed here. Atoms count as bonded within 1.22 times the sum of their covalent radii plus 0.1 Å, and hollows of different stacking aren't told apart.", "search": "The learned potential PET-MAD began 18 scans and 40 guesses with the bonds half made, and refined the lowest, which it also tried at 24 other places. Another learned potential climbed from 32 copies of the lowest tops. DFT tried 3 of the lowest paths, and a lower one may exist. Moves between sites and conformers are taken to be faster than the step. One calculator jumped between all these structures, which is the likely cause of any warning on its trajectory's energy.", "known_errors": ["Against 15 barriers of small molecules on Ru, Rh, Ir and NiAl, derived from measurements (three are those of functionals that match molecular beams, one of them RPBE), the mean absolute error was 0.41 eV (46% of the mean size) in rev-vdW-DF2, 0.50 (55%) in r²SCAN+rVV10, 0.35 (39%) in optB88-vdW and 0.16 (18%) in RPBE. On average rev-vdW-DF2 put the 7 from the gas 0.56 eV (77%) too low, the 5 splittings on the surface 0.29 eV (31%) too low and the 3 recombinations 0.28 eV (22%) too high. In rev-vdW-DF2, 29 differences between them of over 0.2 eV (0.87 on average) were 58% off, and 86% had the right sign. So rev-vdW-DF2 missed our pass mark (0.2 eV and 25%, with differences under 50% off and 85% right in sign). RPBE met it. Trends between faces are barely tested. No measured case had a halogen, a precursor or a large ligand, or was on Mo or a silicide.", "In all 26 whole reactions that were checked against tabulated enthalpies (of metal halides, carbonyls and RuO₄), all four methods put the way from the gaseous precursor to the film too far uphill, by a mean 1.6 to 1.9 eV a molecule (47% to 57% of the mean size). Their spread doesn't show this error, and how it's shared among the steps is unknown.", "A random 162 steps were searched again on PET-MAD alone, about three times as hard and from another seed. In rev-vdW-DF2 its top was over 0.1 eV lower (about 14% of a typical barrier) in 24, and that much higher in 11. Only 10 of the lower ones were converged saddles that lead to the products, and those were at most 0.5 eV lower.", "As a test of the program alone, VASP made r²SCAN+rVV10 single points on the same structures for 1099 steps of smaller fragments without spin. Its barriers differed from our DFT code's by a mean 0.004 eV (0.6% of their mean size), and by at most 0.03."], "outcome": "The top is a saddle that was converged on DFT's forces, with a negative curvature along its mode. DFT relaxations from its two sides gave the structures before and after it. Those could stop at 0.05 eV/Å, so either may be a shelf and no true minimum.", "top_above_the_reactants_eV": {"rev-vdW-DF2": 0.9, "r²SCAN+rVV10": 1.01, "optB88-vdW": 0.9, "RPBE": 0.8, "range": "0.21 eV, 23% of their mean size (0.11 eV without RPBE)"}, "reaction_energy_eV": {"rev-vdW-DF2": 0.83, "r²SCAN+rVV10": 1.04, "optB88-vdW": 0.83, "RPBE": 0.65, "range": "0.39 eV, 47% of their mean size (0.21 eV without RPBE)", "signs": "agree"}, "rates": {"about": "By transition-state theory, at kT/h over the highest in free energy of the top and the two sides, with no tunnelling, diffusion or count of equivalent paths. Where two fragments meet, a constant is per site, and is to be multiplied by both coverages. The adsorbate's atoms vibrate harmonically on a rigid slab, with imaginary modes and those under 50 cm⁻¹ raised to that, which understates the entropy of what is loosely bound.", "°C": [200, 300, 400], "forward": {"rev-vdW-DF2_zero_point_change_to_the_top_eV": -0.02, "rev-vdW-DF2_prefactor_over_the_top_at_300_°C_per_s": "1.2e+13", "log10_rate_constant_per_s": {"rev-vdW-DF2": [3.7, 5.4, 6.5], "r²SCAN+rVV10": [2.5, 4.4, 5.7], "optB88-vdW": [3.7, 5.3, 6.5], "RPBE": [4.7, 6.2, 7.2], "range": [2.2, 1.8, 1.5], "range_without_RPBE": [1.2, 1.0, 0.8]}}, "backward": {"rev-vdW-DF2_zero_point_change_to_the_top_eV": 0.0, "rev-vdW-DF2_prefactor_over_the_top_at_300_°C_per_s": "1.1e+12", "log10_rate_constant_per_s": {"rev-vdW-DF2": [11.3, 11.4, 11.5], "r²SCAN+rVV10": [12.4, 12.3, 12.3], "optB88-vdW": [11.2, 11.4, 11.4], "RPBE": [10.3, 10.6, 10.8], "range": [2.1, 1.7, 1.5], "range_without_RPBE": [1.2, 0.9, 0.9]}}}, "in_rev-vdW-DF2": {"apart": {"Al(CH3)F*": "Al to 4 Al and 1 Ta; F to 1 Al", "AlF*": "Al to 5 Al", "CH3*": "C to 1 Al"}, "along_the_path": {"before": {"eV_against_the_top_on_the_structures_mesh": -0.43, "parting_Al1–C2_Å": 2.08, "bonded": "Al to 3 Al and 1 Ta; C to 1 Al"}, "top": {"eV_against_the_top_on_the_structures_mesh": 0.0, "parting_Al1–C2_Å": 4.04, "bonded": "Al to 3 Al and 1 Ta; C to 1 Al"}, "after": {"eV_against_the_top_on_the_structures_mesh": -0.04, "parting_Al1–C2_Å": 4.58, "bonded": "Al to 5 Al; C to 1 Al"}}, "at_the_top": {"bonds_to_the_slab_Å": {"Al1–Al(s)": [2.6, 2.6, 2.66], "Al1–Ta(s)": [3.01], "C2–Al(s)": [2.0]}, "own_bonds_Å": {"C2–H3": 1.1, "C2–H4": 1.1, "C2–H5": 1.1, "Al1–F6": 1.67}, "bader_charge_e": "not given, as its basins were doubtful", "work_function_eV": {"clean": 4.01, "with_it": 4.59}, "d_band_centre_of_the_bonded_atoms_when_clean_eV": 0.47, "largest_move_of_a_slab_atom_Å": 0.33, "wavenumbers_cm-1": "21 41 72 78 83 122 177 207 462 595 645 779 1158 1390 1394 2911 2985 3002", "structure_Å": "Al1 0.00 0.00 1.21; C2 -3.17 -2.25 2.32; H3 -3.55 -3.21 2.69; H4 -3.81 -1.45 2.74; H5 -2.16 -2.09 2.74; F6 0.12 -0.04 2.87; Ta(s) -1.81 0.00 -1.20; Al(s) 0.93 0.00 -1.29; Al(s) -0.48 -2.23 -0.04; Al(s) -0.50 2.25 0.00; Al(s) -3.25 -2.21 0.32"}}, "notes": ["In r²SCAN+rVV10 the top lies below the reactants or the products, so the barrier is only the rise to the higher of those."], "doubts": ["Some of these results are doubtful; see the notes after them."], "notes_on_the_results": {"doubts": ["On a rigid slab the saddle has no imaginary mode, so its lowest one is left out of the rates."]}, "run_times": ["a search for a fragment's poses with the learned potential PET-MAD (90 atoms): 387 s on 16 vCPUs (AMD EPYC).", "a search for a step's saddles with the learned potential PET-MAD (90 atoms): 927 s on 16 vCPUs (AMD EPYC).", "rev-vdW-DF2 search for a saddle and its ends in our DFT code, with the learned potential PET-MAD choosing the steps, 2 runs (90 atoms): 953 to 3,803 s each on 16 vCPUs (Intel Xeon).", "rev-vdW-DF2 relaxation of a slab in our DFT code (84 atoms): 35 s on 16 vCPUs (AMD EPYC).", "rev-vdW-DF2 single point on a slab in our DFT code, with a search for lower electronic states, 3 runs (84 to 90 atoms): 18 to 240 s each on 16 vCPUs (AMD EPYC).", "r²SCAN+rVV10 single point on a slab in our DFT code, with a search for lower electronic states, 2 runs (84 to 90 atoms): 126 to 914 s each on 16 vCPUs (AMD EPYC, Intel Xeon).", "optB88-vdW single point on a slab in our DFT code, with a search for lower electronic states, 2 runs (84 to 90 atoms): 29 to 54 s each on 16 vCPUs (AMD EPYC).", "RPBE single point on a slab in our DFT code, with a search for lower electronic states, 2 runs (84 to 90 atoms): 28 to 40 s each on 16 vCPUs (AMD EPYC).", "searches for saddles and their ends with a learned potential, and not DFT (90 atoms): 48 s on one shared H100.", "rev-vdW-DF2 force constants of an adsorbate by finite differences in our DFT code (90 atoms): 579 s on 16 vCPUs (AMD EPYC)."]}